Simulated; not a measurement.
{"formula": "Tl2BiInBr6", "space_group": "R3", "property": "spin–orbit splittings at the band edges", "method": {"name": "r²SCAN with spin–orbit coupling", "program": "dft", "known_error": "In our tests on 11 semiconductors with no atom heavier than tellurium, r²SCAN's split-off energies were typically 5% under the measured ones (in Carrier and Wei, arXiv:cond-mat/0403409), while its gaps are usually too narrow, and its spin splittings have had only one test against measurement (Sakano et al., arXiv:1205.3005)."}, "notes": ["The bands, and so the gap, were made self-consistent with spin–orbit coupling, with no atom moved.", "Coordinates of k are in the reciprocal axes of the conventional cell.", "The remaining notes are on the crystal's structure and ground state.", "Without spin–orbit coupling, the gap in r²SCAN+rVV10 of a compound of Pb, Bi or Po can be far wider than the real one, as it is in PbTe and Bi₂Te₃.", "With spin–orbit coupling a gap in r²SCAN+rVV10 is usually too narrow, so it needn't be nearer the real one than the gap without."], "caution": "The crystal's structure or ground state is in some doubt; see the notes after the results.", "values": {"r²SCAN_gap_without_the_coupling_eV": 2.18, "r²SCAN_gap_with_the_coupling_eV": 1.24, "valence_top_at": "near k = (0.02, 0.02, 0)", "conduction_bottom_at": "near k = (0.06, 0.06, 0)", "valence_spin_splitting_meV": 29, "valence_spin_splitting_coefficient_α_eV_Å": 0.48, "conduction_spin_splitting_meV": 220, "conduction_spin_splitting_coefficient_α_eV_Å": 1.3}, "structure": {"cell": {"a": 8.368, "c": 17.529}, "sites": [["Tl", "3a", 0, 0, 0], ["Tl", "3a", 0, 0, 0.4725], ["Bi", "3a", 0, 0, 0.7185], ["In", "3a", 0, 0, 0.2388], ["Br", "9b", 0, 0.399, 0.4653], ["Br", "9b", 0.0768, 0.6802, 0.2847]], "relaxed_in": "r²SCAN+rVV10", "starting_structure": "a calculated one from the Alexandria database"}, "ground_state": {"method": "r²SCAN+rVV10", "program": "dft", "energy_above_hull_meV_per_atom": 83, "magnetic_order": "none"}, "notes_on_the_results": {"notes": ["Without the coupling, neither edge is a threefold level that lies clear of the other bands, so no split-off energy is given.", "Spins at the valence edge: the band's two branches lie 29 meV apart. The edge lies 0.031 Å⁻¹ from Γ, where time reversal makes them meet, and 7.7 meV higher than the band there. Near Γ they part by 2αk, with a linear coefficient α of 0.48 eV Å across [0 0 1] and next to nothing along it. The spins mix Rashba's pattern with a radial one. Their component along any one axis makes up at most 50% of their squared length, with each direction of k weighted by its splitting squared. Rashba's pattern makes up 77% of the spins' squared length, with the same weights.", "Spins at the conduction edge: the band's two branches lie 217 meV apart. The edge lies 0.094 Å⁻¹ from Γ, where time reversal makes them meet, and 66 meV lower than the band there. Near Γ they part by 2αk, with a linear coefficient α of 1.30 eV Å across [0 0 1] and next to nothing along it. The spins mix Rashba's pattern with a radial one. Their component along any one axis makes up at most 50% of their squared length, with each direction of k weighted by its splitting squared. Rashba's pattern makes up 48% of the spins' squared length, with the same weights.", "The remaining notes are on the crystal's structure and ground state.", "The crystal's relaxation moved far from the starting structure."]}, "run_times": {"this_property": ["r²SCAN single point, 2 runs (10 atoms): 10 s (3×3×3 k-mesh) and 22 s (5×5×5 k-mesh) on 4 vCPUs (Intel Xeon).", "r²SCAN single point with band energies, 4 runs (10 atoms, 3×3×3 k-mesh): from 14 s (bands at 15 k-points) to 37 s (bands at 47 k-points) on 4 vCPUs (Intel Xeon), summing to 1.7 min.", "r²SCAN+SOC single point with band energies (10 atoms, 3×3×3 k-mesh, with a search for the band edges over many further k-points): 22 s on 16 vCPUs (Intel Xeon).", "Together these used 15 vCPU-minutes."]}}